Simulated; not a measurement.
{"formula": "CeSn3", "space_group": "Pm-3m", "property": "relaxed structure and ground state", "method": {"name": "r²SCANh", "program": "dft", "in_general": "The crystal is relaxed with density functional theory in a plane-wave PAW code, using r²SCANh, a hybrid of r²SCAN with a tenth of exact exchange, with spin. DFT starts from a learned potential's guess (PET-MAD or PET-OMat) where that lies near the starting structure, and from the starting structure too where the guess goes far. A few collinear magnetic orders are tried wherever a moment survives, and the relaxation keeps the starting symmetry unless such an order lowers it. All this is at 0 K, for perfectly ordered crystals, without zero-point energy, spin–orbit coupling, a Hubbard U or long-range dispersion forces. Here r²SCAN relaxes each crystal first and searches its magnetic orders. r²SCANh then relaxes it again on a coarser k-mesh, and its energy is corrected to the usual mesh by the change that r²SCAN shows between the two. That leaves an error of about 2 meV per atom in an insulator, and up to 20 in a metal. Where both functionals give a crystal no moments and a gap of over 0.15 eV, and r²SCAN shows that the coarser mesh displaces its structure, that is corrected in the same way.", "caveats": ["Elemental Ce has several states of the f electrons in r²SCANh, and we haven't checked that the lowest is found. So a formation energy is less sure than usual."]}, "notes": ["Ce's 4f electrons are in the valence. Functionals often place such levels poorly, and we haven't tested r²SCANh on them.", "r²SCANh began from r²SCAN's result, and ran on a coarser k-mesh. Its energy is corrected to the usual mesh by the change that r²SCAN shows between the two, which in a metal leaves it uncertain by 5 to 20 meV per atom.", "Elemental Ce has several states of the f electrons in r²SCANh, and we haven't checked that the lowest is found. So a formation energy is less sure than usual."], "structure": {"cell": {"a": 4.745}, "sites": [["Ce", "1a", 0, 0, 0], ["Sn", "3c", 0, 0.5, 0.5]], "relaxed_in": "r²SCANh", "starting_structure": "a measured one from the Crystallography Open Database", "before_relaxation": {"space_group": "Pm-3m", "cell": {"a": 4.711}, "sites": [["Ce", "1a", 0, 0, 0], ["Sn", "3c", 0, 0.5, 0.5]]}}, "values": {"volume_Å3_per_atom": 26.71, "density_g_per_cm3": 7.71, "formation_energy_eV_per_atom": -0.573, "band_gap_eV": 0.0, "magnetic_order": "antiferromagnetic", "net_spin_moment_μB_per_formula_unit": 0.0, "largest_atomic_spin_moment_μB": 1.01}, "measured": ["Measured at an unlisted temperature: a = 4.711 Å (Wyckoff, The Structure of Crystals, supplement to the second edition, 1935; COD 5910151). Cells that old were often given in kX units, and so may be 0.2% too short. The relaxed volume is 2.2% larger."], "notes_on_the_results": {"notes": ["Relaxed CeSn₃: space group Pm-3m, 4 atoms in the primitive cell, 26.71 Å³ per atom, 7.71 g/cm³", "Neighbours: Ce has 12 Sn at 3.36 Å [cuboctahedron]. Sn has 4 Ce at 3.36 Å and 8 Sn at 3.36 Å [cuboctahedron].", "Formation energy: −0.573 eV per atom, from double hcp Ce (space group P6_3/mmc, ferrimagnetic in the lowest state that our search found in r²SCANh; r²SCANh puts this form 228 meV per atom lower than fcc Ce) and grey Sn (space group Fd-3m).", "Magnetism: undecided, since r²SCANh can't rank its best parallel and opposed orders. The results here are for the one that is antiferromagnetic, with no net moment. Spins are opposed in 2/3 of the Ce–Ce pairs at 4.75 Å and in 2/3 at 6.71 Å. The spins form alternating (110) layers, 3.4 Å apart. The moments within atomic spheres, whose radii are about 0.4 of each atom's shortest bond and so grow with it, are Ce ±1.01 μB. r²SCAN searched the magnetic orders from five collinear starts, and its best with opposed spins was then relaxed in r²SCANh, as were parallel spins. In r²SCANh it lies 8.4 meV per Ce below them, give or take 80 on these k-meshes, which is too little to rank them. The order that can't be ranked against this one has a net moment. In r²SCAN itself, the best order with opposed spins lies 0.8 meV per Ce above parallel spins.", "The d or f electrons can settle in several states. Started with a U on them, they end 88 meV per atom lower than from the usual start, before r²SCANh moves any atom, and that state is given. The U itself isn't in the result.", "This state strains the crystal by up to 1.1%, which is averaged out in the structure above.", "r²SCAN had relaxed the crystal to 26.57 Å³ per atom.", "Band gap (r²SCANh): none, so it is a metal."]}, "run_times": {"this_calculation": ["r²SCAN single point, 12 runs: from 6 s (4 atoms, 500 k-points, light settings) to 8.3 min (8 atoms, 432 k-points, spin-polarised) on 4 vCPUs, summing to 18 min.", "r²SCAN single point, 3 runs (8 atoms, spin-polarised): from 37 s (448 k-points) to 1.7 min (1,024 k-points) on 16 vCPUs, summing to 3.0 min.", "r²SCAN relaxation (4 atoms, 500 k-points, spin-polarised, 5 steps): 51 s on 4 vCPUs (AMD EPYC).", "r²SCAN relaxation, 3 runs (spin-polarised): from 37 s (4 atoms, 2,048 k-points, 4 steps) to 93 s (8 atoms, 1,024 k-points, 5 steps) on 16 vCPUs (AMD EPYC), summing to 2.8 min.", "r²SCANh single point, 4 runs (8 atoms, 128 k-points, spin-polarised): 4.2 to 6.7 min each on 16 vCPUs (Intel Xeon), summing to 23 min.", "PBEsol+U single point, 4 runs (8 atoms, 3×3×3 k-mesh, spin-polarised): 22 to 27 s each on 4 vCPUs (Intel Xeon), summing to 98 s.", "PBEsol+U search for the lowest filling of the orbitals, 2 runs (8 atoms, 3×3×3 k-mesh, spin-polarised, light settings): 30 to 49 s each on 4 vCPUs (Intel Xeon).", "r²SCANh relaxation, 2 runs (8 atoms, 128 k-points, spin-polarised): 8.0 min (4 steps) and 28 min (5 steps) on 16 vCPUs.", "Together these used 19 vCPU-hours."]}}